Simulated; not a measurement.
{"formula": "SrSnF6", "space_group": "Fm-3m", "property": "dielectric response", "method": {"name": "r²SCAN perturbation theory, at 0 K", "program": "dft", "known_error": "In our tests against measurements, in r²SCAN, electronic permittivities of main-group and closed-shell compounds were typically 4% too high (65 crystals), and static ones under 20 were 4% off (85, mostly measured at room temperature)."}, "notes": ["The indices and the reflectance, at normal incidence, hold well below the gap and above the vibrations, and the polarisability is by Clausius and Mossotti's relation.", "Tensors have x along a and y in the plane of a and b, and a Born tensor is that of the atom at its site's listed position, with a row for each direction of the field.", "The listed frequencies are harmonic, at Γ and transverse, with each degenerate set given once, and a negative one is imaginary. Stability away from Γ wasn't calculated.", "The values leave out spin–orbit coupling.", "The remaining notes are on the crystal's structure and ground state.", "The gap of a halide in r²SCAN is typically 25 to 35% too narrow, by our tests."], "caution": "Some of these results are doubtful; see the notes after them.", "structure": {"cell": {"a": 8.756}, "sites": [["Sr", "4a", 0, 0, 0], ["Sn", "4b", 0.5, 0.5, 0.5], ["F", "24e", 0.275, 0, 0]], "relaxed_in": "r²SCAN", "starting_structure": "a calculated one, made by putting other elements into a structure from the Materials Project or the Crystallography Open Database and relaxing it with the learned potential PET-OMat"}, "values": {"static_permittivity": 4.26, "electronic_permittivity": 1.79, "ionic_permittivity": 2.47, "refractive_index": 1.34, "principal_refractive_indices": [1.337, 1.337, 1.337], "birefringence": 0.0, "reflectance_below_the_gap": 0.021, "electronic_polarisability_Å3_per_formula_unit": 8.34, "static_permittivity_tensor": [[4.26, 0, 0], [0, 4.26, 0], [0, 0, 4.26]], "electronic_permittivity_tensor": [[1.79, 0, 0], [0, 1.79, 0], [0, 0, 1.79]], "born_charges_e": [{"site": "Sr", "mean": 2.5}, {"site": "Sn", "mean": 3.63}, {"site": "F", "mean": -1.02, "tensor": [[-1.76, 0, 0], [0, -0.65, 0], [0, 0, -0.65]]}], "infrared_active_frequencies_cm-1": [152, 242, 559], "permittivity_that_each_adds": [1.94, 0.14, 0.39], "other_optical_frequencies_cm-1": [-13, 135, 228, 488, 615], "highest_polar_longitudinal_frequency_cm-1": 623}, "ground_state": {"method": "r²SCAN", "program": "dft", "energy_above_hull_meV_per_atom": 16, "magnetic_order": "none"}, "notes_on_the_results": {"notes": ["Of the 2.47 that the ions add to the mean permittivity, 1.94 comes from the vibration at 152 cm⁻¹ (kinetic energy 58% Sr and 41% F) and 0.39 from that at 559 cm⁻¹ (83% F and 17% Sn).", "The lowest optical vibration's kinetic energy is 100% F, and the highest one's 100% F.", "The lowest frequency is too near zero to tell whether the crystal would distort, since for such a vibration a real one under 29 cm⁻¹ can't be told from an imaginary one.", "The structure's symmetry forbids piezoelectricity.", "The remaining notes are on the crystal's structure and ground state.", "The crystal lies 16 meV per atom above another structure of this formula, one from our own calculations in space group P4_2/m."]}, "run_times": {"this_property": ["r²SCAN DFPT Γ-point phonons, permittivity and Born charges with their ground state (8 atoms, 4×4×4 k-mesh, further k-points of its own for the field's response): 36 s on 4 vCPUs (AMD EPYC)."]}}